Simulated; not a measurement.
{"formula": "TlCuPaSe4", "space_group": "P2_1/m", "property": "electric field gradients and quadrupole couplings", "method": {"name": "r²SCAN+rVV10", "program": "dft", "known_error": "In our tests on 74 crystals, 83 quadrupole couplings of various elements lay typically 10% from the measured ones, and within 25% four times in five, though small ones can be far off."}, "notes": ["The gradients are for atoms at rest. Vzz is the tensor's principal value of largest size. A coupling is the size of eQVzz/h, for the isotope's tabulated quadrupole moment Q (Stone, IAEA, INDC(NDS)-0833, 2021). A site's number counts its element's sites in the structure's order.", "Spin–orbit coupling is left out, which can move the gradients at and beside Tl and Pa. In our tests it moved some heavy elements' by next to nothing, and Bi's in Bi₂Se₃ by over half.", "We haven't compared a gradient at Tl with measurement, so the known error doesn't cover it.", "The remaining notes are on the crystal's structure and ground state.", "Few compounds of Pa have been made, so a missing competing phase is likelier than usual."], "caution": "Some of these results are doubtful; see the notes after them.", "structure": {"cell": {"a": 6.917, "b": 5.788, "c": 9.124, "beta": 108.82}, "sites": [["Tl", "2e", 0.2527, 0.25, 0.4477], ["Cu", "2e", 0.7555, 0.25, 0.8239], ["Pa", "2e", 0.2312, 0.25, 0.9395], ["Se", "2e", 0.9335, 0.25, 0.0936], ["Se", "2e", 0.946, 0.25, 0.651], ["Se", "4f", 0.4772, 0.511, 0.7921]], "relaxed_in": "r²SCAN+rVV10", "starting_structure": "a calculated one from the Alexandria database"}, "values": {"sites": {"Tl": {"Vzz_1e21_V_per_m2": -9.0, "asymmetry": 0.28}, "Cu": {"Vzz_1e21_V_per_m2": -3.97, "asymmetry": 0.59, "Vzz_axis": "towards a neighbouring Se", "isotope": "63Cu", "quadrupole_coupling_size_MHz": 21.1, "highest_NQR_line_MHz": 11.2}, "Pa": {"Vzz_1e21_V_per_m2": null}, "Se1": {"Vzz_1e21_V_per_m2": -8.31, "asymmetry": 0.42}, "Se2": {"Vzz_1e21_V_per_m2": 11.5, "asymmetry": 0.58}, "Se3": {"Vzz_1e21_V_per_m2": 27.8, "asymmetry": 0.24}}}, "ground_state": {"method": "r²SCAN+rVV10", "program": "dft", "energy_above_hull_meV_per_atom": 0, "magnetic_order": "none"}, "notes_on_the_results": {"notes": ["In 10²¹ V/m², Vzz comes out as +25.4 (asymmetry 0.54) at Pa. That isn't given as a value, since the f shell may be partly filled, and this calculation can't be relied on for which of its orbitals are filled.", "By Löwdin's projections, Cu's d orbitals hold 9.71 electrons, and dxy + dx²−y² − (dxz + dyz)/2 − dz² is −0.02, with z along the axis of Vzz. These counts move charge from anions to cations, so they compare only between sites with like neighbours, and to about 0.03 electron. A positive imbalance makes Vzz more positive, but uneven p orbitals, which aren't counted, often outweigh it.", "At Tl, Se1, Se2 and Se3, a coarser mesh of k-points may change the gradient by up to a quarter, or by 0.04 × 10²¹ V/m² where it is small."]}, "run_times": {"this_property": ["r²SCAN+rVV10 single point with electric field gradients, 2 runs (14 atoms): 42 s (270 k-points) and 77 s (560 k-points) on 16 vCPUs (Intel Xeon).", "r²SCAN+rVV10 single point (14 atoms, 270 k-points): 62 s on 16 vCPUs (Intel Xeon).", "Together these used 48 vCPU-minutes."]}}